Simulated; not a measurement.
{"formula": "Ca2MgFeSi4O12", "space_group": "C2", "property": "magnetic ground state among collinear orders", "method": {"name": "r²SCAN+U (U = 2.5 eV on Fe)", "program": "dft", "known_error": "On oxides and halides with a U in our tests, it told rightly whether a magnet has a net moment or is an antiferromagnet in 158 of 184, missed measured ordered moments by 0.3 μB on average, and gave an order to 10 of 11 that really have none. Its competing phases and elements may have used one too. Put on one zero, their energies agreed within 0.13 meV per atom in nine of ten, but about one magnetic run in fifty ended in another state."}, "notes": ["The moments are spins alone, and a site's is that within a sphere whose radius is about 0.4 of its atom's shortest bond.", "In our tests on oxides, the gap in r²SCAN with a U missed measured ones by 0.5 eV on average, and was about as often too wide as too narrow."], "caution": "Some of these results are doubtful; see the notes after them.", "values": {"magnetic_order": "antiferromagnetic", "kind_of_order_is_decided_in_this_method": true, "net_moment_μB_per_formula_unit": 0.0, "site_moments_μB": {"Fe": [3.47, -3.47]}, "list_of_orders": [{"order": "the ground state's order (spins opposed in none of the Fe–Fe pairs at 5.27 Å and all at 6.64 Å)", "energy_meV_per_magnetic_atom": -0.5}, {"order": "spins opposed in all of the Fe–Fe pairs at 5.27 Å and all at 6.64 Å", "energy_meV_per_magnetic_atom": -0.5}, {"order": "spins opposed in none of the Fe–Fe pairs at 5.27 Å and half at 6.64 Å", "energy_meV_per_magnetic_atom": -0.3}, {"order": "spins opposed in all of the Fe–Fe pairs at 5.27 Å and half at 6.64 Å", "energy_meV_per_magnetic_atom": -0.2}, {"order": "parallel spins", "energy_meV_per_magnetic_atom": 0}]}, "structure": {"cell": {"a": 9.8, "b": 8.974, "c": 5.265, "beta": 105.48}, "sites": [["Ca", "2a", 0, 0, 0], ["Ca", "2b", 0, 0.6004, 0.5], ["Mg", "2a", 0, 0.39, 0], ["Fe", "2b", 0, 0.2064, 0.5], ["Si", "4c", 0.2119, 0.7047, 0.0156], ["Si", "4c", 0.2136, 0.8905, 0.5183], ["O", "4c", 0.1165, 0.3897, 0.3915], ["O", "4c", 0.1186, 0.211, 0.9053], ["O", "4c", 0.1363, 0.5493, 0.9274], ["O", "4c", 0.1382, 0.0457, 0.4274], ["O", "4c", 0.1482, 0.816, 0.7516], ["O", "4c", 0.1511, 0.7797, 0.2543]], "relaxed_in": "r²SCAN+U (U = 2.5 eV on Fe)", "starting_structure": "a calculated one from the Materials Project"}, "ground_state": {"method": "r²SCAN+U", "program": "dft", "energy_above_hull_meV_per_atom": 1}, "notes_on_the_results": {"notes": ["By their coarse meshes of k-points, the list's energies can be several meV off.", "The lowest orders that were compared lie within 1 meV per magnetic atom of each other, so in this method the crystal would order only below about 10 K, if at all, unless other pairs of spins couple more strongly.", "Spins are parallel out to 5.27 Å, and opposed in all of the Fe–Fe pairs at 6.64 Å and in all at 7.62 Å. The spins form alternating (100) layers, 4.7 Å apart.", "This is the lowest state found from seven collinear starts. The list's distances and energies, per Fe, are from rougher runs with fewer k-points, on the structure relaxed from parallel spins. With the full k-points, and relaxed only where that promised a gain, this state lies 0.5 meV per Fe below parallel spins. Relaxing this order promised next to no gain, so its structure is the one to which the parallel start relaxed. The list leaves out further states, from +0.1 up.", "The electrons with a U may settle in several states, and this is the lowest that a search found in this cell."]}}